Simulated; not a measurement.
{"material": "SrHfO₃/KNbO₃ on NdScO₃(001)", "family": "junctions of perovskite oxides", "design": {"substrate": "NdScO3", "face": "001", "first": "SrHfO3", "second": "KNbO3"}, "junction": "SrHfO₃/KNbO₃ on NdScO₃(001)", "structure": "perovskite", "substrate": "NdScO₃", "face": "(001)", "method": {"program": "dft", "version": "0.2.0 for most permittivities and relaxations of superlattices", "settings": "PAW at 520 eV. Each layer is relaxed in r²SCAN as a strained bulk crystal. Its band edges are those of a dielectric-dependent hybrid, which is PBE0 with its share of exact exchange set once to the inverse of the layer's electronic permittivity in r²SCAN. r²SCAN adds the shifts from a finer k-mesh and from spin–orbit coupling. The potentials at the atoms of an r²SCAN superlattice line up the two layers, whose middles are held while the interfaces relax, and the barriers are the mean of its two interfaces'."}, "check_against_measurements": {"summary": "The barrier for holes was compared with five measured junctions (Schafranek et al., 2011; Treske et al., 2015; Baniecki et al., 2017; Kim et al., 2019; Hoffmann et al., 2026), which are too few for a verdict. Two of the five are photoemission values that their authors think 0.3 and 0.4 eV too small, and two more junctions were left out since laboratories disagree. Its mean error was 0.58 eV in a value, more than the measured values' mean size of 0.34 eV, and 0.43 eV in a change between two junctions, which beats predicting no change (0.73 eV) only through one of the five. Two barriers calculated as 1.1 eV were measured as 0.16 and 0.30 eV, and one calculated as −0.54 eV as 0.15 eV. HSE06, which hadn't been chosen beforehand, did better on the same five, with 0.37 eV in a value and 0.16 eV in a change. The barrier for electrons did worse than predicting no change, with a mean error of 1.2 eV on six junctions, whose values were derived from valence offsets and gaps, or from tunnelling fits that their authors call underestimates (Kim et al., 2017 and 2019; Cho et al., 2021). Alloys and the gaps are unchecked.", "properties": {"barrier for holes": {"bar": "missed, with too few cases, an error in a change of 0.43 eV, against a bar of 0.35 and 0.73 for predicting no change, and an error in a value of 0.58 eV, against a bar of 0.17", "least_change_taken_as_resolved": "0.75 eV"}}, "failed": {"barrier for electrons": "an error in a change of 0.83 eV, against a bar of 0.13 and 0.27 for predicting no change"}}, "warnings": "An alloy is one small ordered cell, the interfaces are undoped, and the atoms don't vibrate. Whether a layer could be grown, or would relax its strain, separate or take another structure, is untested. Each bulk layer keeps a centre of inversion, so a ferroelectric is calculated unpolarised. The superlattice's free planes can polarise. In five junctions with a titanate, barring their moves in the plane changed the r²SCAN line-up by up to 0.05 eV. Relaxed in the DFT code's r²SCAN, eleven alloys' lattice constants lay from 0.1% below to 0.8% above the interpolated ones, so an alloy's strains can be out by that much. Two B cations in equal amounts are in rock-salt order, whose gap may be far from a random alloy's. The layers share an AO plane at one interface and a BO₂ plane at the other, and the barriers are the mean of the two. Those planes leave no charge even where the cations' valences differ, so any electron gas is left out.", "definitions": "The barrier for electrons is the second layer's conduction edge less the first's, and that for holes is the first's valence edge less the second's. Of the four methods, the last is the result, and the only one that the check against measurements speaks of. The substrate only sets the lattice in the plane. Strain is positive under tension, against a lattice that in an alloy is interpolated linearly between calculated ones.", "barriers_from_the_first_layer_into_the_second_eV": {"r²SCAN": {"electrons": -2.66, "holes": -0.077}, "HSE06": {"electrons": -2.803, "holes": -0.141}, "dielectric-dependent hybrid": {"electrons": -2.985, "holes": -0.543}, "that hybrid with spin–orbit coupling": {"electrons": -2.961, "holes": -0.504}}, "calculated_alignment": "straddling (type I)", "layers": [{"material": "SrHfO₃", "is_an_ordered_model_of_an_alloy": false, "strains_along_the_cell_vectors_in_the_plane_percent": [-1.68, -1.68], "principal_strains_in_the_plane_percent": [-1.68, -1.68], "strain_along_the_growth_percent": 1.14, "mean_bonds_A": {"Hf–O": 2.071}, "mean_B_O_B_angles_degrees": {"in the plane": 155.2, "across the plane": 160.5}, "electronic_permittivity_r2scan": 4.09, "share_of_exact_exchange": 0.244, "orbitals_of_the_edges_r2scan": {"valence": {"O 2p": 0.977, "Hf 5p": 0.01, "Hf 4f": 0.01}, "conduction": {"O 2p": 0.024, "Hf 5d": 0.975}}, "gap_eV": {"r²SCAN": 4.65, "HSE06": 5.734, "dielectric-dependent hybrid": 6.424, "that hybrid with spin–orbit coupling": 6.321}, "structure_before_relaxing_A": {"symbols": ["O", "O", "O", "O", "O", "O", "O", "O", "O", "O", "O", "O", "Hf", "Hf", "Hf", "Hf", "Sr", "Sr", "Sr", "Sr"], "cell": [[5.683, 0.0, 0.0], [0.0, 5.683, 0.0], [0.0, 0.0, 8.257427]], "positions": [[1.278675, 1.562825, -0.20644], [4.120175, 1.278675, 0.20644], [1.562825, 4.404325, -0.20644], [4.404325, 4.120175, 0.20644], [0.284145, 0.0, 2.064357], [2.557355, 2.8415, 2.064357], [1.278675, 1.562825, 4.335153], [4.120175, 1.278675, 3.922274], [1.562825, 4.404325, 4.335153], [4.404325, 4.120175, 3.922274], [-0.284145, 0.0, 6.19307], [3.125645, 2.8415, 6.19307], [0.0, 0.0, 0.0], [2.8415, 2.8415, 0.0], [0.0, 0.0, 4.128713], [2.8415, 2.8415, 4.128713], [2.8415, 0.0, 2.064357], [0.0, 2.8415, 2.064357], [2.8415, 0.0, 6.19307], [0.0, 2.8415, 6.19307]]}, "structure_after_relaxing_A": {"symbols": ["O", "O", "O", "O", "O", "O", "O", "O", "O", "O", "O", "O", "Hf", "Hf", "Hf", "Hf", "Sr", "Sr", "Sr", "Sr"], "cell": [[5.683, 0.0, 0.0], [0.0, 5.683, 0.0], [0.0, 0.0, 8.267178]], "positions": [[1.171986, 1.669732, 8.000847], [4.013486, 1.171768, 0.266331], [1.669514, 4.511232, 8.000847], [4.511014, 4.013268, 0.266331], [0.347432, 0.077389, 2.066794], [2.494068, 2.918889, 2.066794], [1.171986, 1.669732, 4.39992], [4.013486, 1.171768, 3.867258], [1.669514, 4.511232, 4.39992], [4.511014, 4.013268, 3.867258], [5.335568, -0.077389, 6.200383], [3.188932, 2.764111, 6.200383], [0.0, -0.0, -0.0], [2.8415, 2.8415, -0.0], [0.0, 0.0, 4.133589], [2.8415, 2.8415, 4.133589], [2.86239, -0.149302, 2.066794], [-0.02089, 2.692198, 2.066794], [2.82061, 0.149302, 6.200383], [0.02089, 2.990802, 6.200383]]}}, {"material": "KNbO₃", "is_an_ordered_model_of_an_alloy": false, "strains_along_the_cell_vectors_in_the_plane_percent": [0.55, 0.55], "principal_strains_in_the_plane_percent": [0.55, 0.55], "strain_along_the_growth_percent": -0.2, "mean_bonds_A": {"Nb–O": 2.004}, "mean_B_O_B_angles_degrees": {"in the plane": 180.0, "across the plane": 180.0}, "electronic_permittivity_r2scan": 5.76, "share_of_exact_exchange": 0.174, "orbitals_of_the_edges_r2scan": {"valence": {"O 2p": 1.0}, "conduction": {"Nb 4d": 1.0}}, "gap_eV": {"r²SCAN": 1.913, "HSE06": 2.79, "dielectric-dependent hybrid": 2.897, "that hybrid with spin–orbit coupling": 2.856}, "structure_before_relaxing_A": {"symbols": ["O", "O", "O", "O", "O", "O", "O", "O", "O", "O", "O", "O", "Nb", "Nb", "Nb", "Nb", "K", "K", "K", "K"], "cell": [[5.683, 0.0, 0.0], [0.0, 5.683, 0.0], [0.0, 0.0, 7.965814]], "positions": [[1.278675, 1.562825, -0.199174], [4.120175, 1.278675, 0.199174], [1.562825, 4.404325, -0.199174], [4.404325, 4.120175, 0.199174], [0.28411, 0.0, 1.991454], [2.55739, 2.8415, 1.991454], [1.278675, 1.562825, 4.182081], [4.120175, 1.278675, 3.783733], [1.562825, 4.404325, 4.182081], [4.404325, 4.120175, 3.783733], [-0.28411, 0.0, 5.974361], [3.12561, 2.8415, 5.974361], [0.0, 0.0, 0.0], [2.8415, 2.8415, 0.0], [0.0, 0.0, 3.982907], [2.8415, 2.8415, 3.982907], [2.8415, 0.0, 1.991454], [0.0, 2.8415, 1.991454], [2.8415, 0.0, 5.974361], [0.0, 2.8415, 5.974361]]}, "structure_after_relaxing_A": {"symbols": ["O", "O", "O", "O", "O", "O", "O", "O", "O", "O", "O", "O", "Nb", "Nb", "Nb", "Nb", "K", "K", "K", "K"], "cell": [[5.683, 0.0, 0.0], [0.0, 5.683, 0.0], [0.0, 0.0, 7.975807]], "positions": [[1.420755, 1.420757, 7.975786], [4.262255, 1.420743, 2.1e-05], [1.420745, 4.262257, 7.975786], [4.262245, 4.262243, 2.1e-05], [2.2e-05, 1.5e-05, 1.993952], [2.841478, 2.841515, 1.993952], [1.420755, 1.420757, 3.987924], [4.262255, 1.420743, 3.987883], [1.420745, 4.262257, 3.987924], [4.262245, 4.262243, 3.987883], [5.682978, -1.5e-05, 5.981855], [2.841522, 2.841485, 5.981855], [-0.0, -0.0, 0.0], [2.8415, 2.8415, 0.0], [-0.0, -0.0, 3.987904], [2.8415, 2.8415, 3.987904], [2.841485, -1e-06, 1.993952], [1.5e-05, 2.841499, 1.993952], [2.841515, 1e-06, 5.981855], [-1.5e-05, 2.841501, 5.981855]]}}], "superlattice": {"thicknesses_A": {"KNbO₃": 21.9, "SrHfO₃": 26.9}, "atoms_held": [1, 3, 6, 8, 11, 14, 17, 20, 23, 26, 29, 31, 34, 36, 39, 42, 45, 48, 51, 53, 56, 59, 63, 66, 70, 73, 76, 79, 82, 85, 89, 92, 95, 98, 102, 105, 108, 111, 115, 118], "structure_before_relaxing_A": {"symbols": ["O", "O", "O", "O", "O", "O", "O", "O", "O", "O", "O", "O", "O", "O", "O", "O", "O", "O", "O", "O", "O", "O", "O", "O", "O", "O", "O", "O", "O", "O", "O", "O", "O", "Nb", "Nb", "Nb", "Nb", "Nb", "Nb", "Nb", "Nb", "Nb", "Nb", "Nb", "K", "K", "K", "K", "K", "K", "K", "K", "K", "K", "K", "O", "O", "O", "O", "O", "O", "O", "O", "O", "O", "O", "O", "O", "O", "O", "O", "O", "O", "O", "O", "O", "O", "O", "O", "O", "O", "O", "O", "O", "O", "O", "O", "O", "O", "O", "O", "O", "O", "O", "Hf", "Hf", "Hf", "Hf", "Hf", "Hf", "Hf", "Hf", "Hf", "Hf", "Hf", "Hf", "Hf", "Sr", "Sr", "Sr", "Sr", "Sr", "Sr", "Sr", "Sr", "Sr", "Sr", "Sr", "Sr", "Sr"], "cell": [[5.683, 0.0, 0.0], [0.0, 5.683, 0.0], [0.0, 0.0, 48.801798]], "positions": [[1.420755, 1.420757, 48.801777], [1.420755, 1.420757, 7.975786], [1.420755, 1.420757, 15.951593], [4.262255, 1.420743, 7.975828], [4.262255, 1.420743, 15.951635], [1.420745, 4.262257, 48.801777], [1.420745, 4.262257, 7.975786], [1.420745, 4.262257, 15.951593], [4.262245, 4.262243, 7.975828], [4.262245, 4.262243, 15.951635], [2.2e-05, 1.5e-05, 1.993952], [2.2e-05, 1.5e-05, 9.969759], [2.2e-05, 1.5e-05, 17.945566], [2.841478, 2.841515, 1.993952], [2.841478, 2.841515, 9.969759], [2.841478, 2.841515, 17.945566], [1.420755, 1.420757, 3.987924], [1.420755, 1.420757, 11.963731], [1.420755, 1.420757, 19.939538], [4.262255, 1.420743, 3.987883], [4.262255, 1.420743, 11.96369], [4.262255, 1.420743, 19.939497], [1.420745, 4.262257, 3.987924], [1.420745, 4.262257, 11.963731], [1.420745, 4.262257, 19.939538], [4.262245, 4.262243, 3.987883], [4.262245, 4.262243, 11.96369], [4.262245, 4.262243, 19.939497], [5.682978, 5.682985, 5.981855], [5.682978, 5.682985, 13.957662], [2.841522, 2.841485, 5.981855], [2.841522, 2.841485, 13.957662], [2.841522, 2.841485, 21.933469], [0.0, 0.0, -0.0], [0.0, 0.0, 7.975807], [0.0, 0.0, 15.951614], [2.8415, 2.8415, 7.975807], [2.8415, 2.8415, 15.951614], [0.0, 0.0, 3.987904], [0.0, 0.0, 11.963711], [0.0, 0.0, 19.939518], [2.8415, 2.8415, 3.987904], [2.8415, 2.8415, 11.963711], [2.8415, 2.8415, 19.939518], [2.841485, 5.682999, 1.993952], [2.841485, 5.682999, 9.969759], [2.841485, 5.682999, 17.945566], [1.5e-05, 2.841499, 1.993952], [1.5e-05, 2.841499, 9.969759], [1.5e-05, 2.841499, 17.945566], [2.841515, 1e-06, 5.981855], [2.841515, 1e-06, 13.957662], [5.682985, 2.841501, 5.981855], [5.682985, 2.841501, 13.957662], [5.682985, 2.841501, 21.933469], [1.171986, 1.669732, 23.733933], [1.171986, 1.669732, 32.001111], [1.171986, 1.669732, 40.268289], [4.013486, 1.171768, 24.266595], [4.013486, 1.171768, 32.533773], [4.013486, 1.171768, 40.800951], [4.013486, 1.171768, 0.266331], [1.669514, 4.511232, 23.733933], [1.669514, 4.511232, 32.001111], [1.669514, 4.511232, 40.268289], [4.511014, 4.013268, 24.266595], [4.511014, 4.013268, 32.533773], [4.511014, 4.013268, 40.800951], [4.511014, 4.013268, 0.266331], [0.347432, 0.077389, 26.067058], [0.347432, 0.077389, 34.334236], [0.347432, 0.077389, 42.601414], [2.494068, 2.918889, 26.067058], [2.494068, 2.918889, 34.334236], [2.494068, 2.918889, 42.601414], [1.171986, 1.669732, 28.400184], [1.171986, 1.669732, 36.667362], [1.171986, 1.669732, 44.93454], [4.013486, 1.171768, 27.867522], [4.013486, 1.171768, 36.1347], [4.013486, 1.171768, 44.401878], [1.669514, 4.511232, 28.400184], [1.669514, 4.511232, 36.667362], [1.669514, 4.511232, 44.93454], [4.511014, 4.013268, 27.867522], [4.511014, 4.013268, 36.1347], [4.511014, 4.013268, 44.401878], [5.335568, 5.605611, 21.933469], [5.335568, 5.605611, 30.200647], [5.335568, 5.605611, 38.467825], [5.335568, 5.605611, 46.735003], [3.188932, 2.764111, 30.200647], [3.188932, 2.764111, 38.467825], [3.188932, 2.764111, 46.735003], [-0.0, 0.0, 24.000264], [-0.0, 0.0, 32.267442], [-0.0, 0.0, 40.53462], [2.8415, 2.8415, 24.000264], [2.8415, 2.8415, 32.267442], [2.8415, 2.8415, 40.53462], [2.8415, 2.8415, 0.0], [-0.0, 0.0, 28.133853], [-0.0, 0.0, 36.401031], [-0.0, 0.0, 44.668209], [2.8415, 2.8415, 28.133853], [2.8415, 2.8415, 36.401031], [2.8415, 2.8415, 44.668209], [2.86239, 5.533698, 26.067058], [2.86239, 5.533698, 34.334236], [2.86239, 5.533698, 42.601414], [5.66211, 2.692198, 26.067058], [5.66211, 2.692198, 34.334236], [5.66211, 2.692198, 42.601414], [2.82061, 0.149302, 21.933469], [2.82061, 0.149302, 30.200647], [2.82061, 0.149302, 38.467825], [2.82061, 0.149302, 46.735003], [0.02089, 2.990802, 30.200647], [0.02089, 2.990802, 38.467825], [0.02089, 2.990802, 46.735003]]}, "structure_after_relaxing_A": {"symbols": ["O", "O", "O", "O", "O", "O", "O", "O", "O", "O", "O", "O", "O", "O", "O", "O", "O", "O", "O", "O", "O", "O", "O", "O", "O", "O", "O", "O", "O", "O", "O", "O", "O", "Nb", "Nb", "Nb", "Nb", "Nb", "Nb", "Nb", "Nb", "Nb", "Nb", "Nb", "K", "K", "K", "K", "K", "K", "K", "K", "K", "K", "K", "O", "O", "O", "O", "O", "O", "O", "O", "O", "O", "O", "O", "O", "O", "O", "O", "O", "O", "O", "O", "O", "O", "O", "O", "O", "O", "O", "O", "O", "O", "O", "O", "O", "O", "O", "O", "O", "O", "O", "Hf", "Hf", "Hf", "Hf", "Hf", "Hf", "Hf", "Hf", "Hf", "Hf", "Hf", "Hf", "Hf", "Sr", "Sr", "Sr", "Sr", "Sr", "Sr", "Sr", "Sr", "Sr", "Sr", "Sr", "Sr", "Sr"], "cell": [[5.683, 0.0, 0.0], [0.0, 5.683, 0.0], [0.0, 0.0, 48.801798]], "positions": [[1.422672, 1.357207, 48.550783], [1.420755, 1.420757, 7.975786], [1.383123, 1.413537, 15.944742], [4.262255, 1.420743, 7.975828], [4.227302, 1.429764, 15.960434], [1.36021, 4.271742, 48.542957], [1.420745, 4.262257, 7.975786], [1.384232, 4.270592, 15.941139], [4.262245, 4.262243, 7.975828], [4.227371, 4.255491, 15.957969], [0.058582, -0.003858, 1.962245], [2.2e-05, 1.5e-05, 9.969759], [-0.006685, -0.006005, 17.946118], [2.75298, 2.840514, 2.047301], [2.841478, 2.841515, 9.969759], [2.7767, 2.845883, 17.933724], [1.383782, 1.410149, 4.01463], [1.420755, 1.420757, 11.963731], [1.424645, 1.386585, 20.004649], [4.237237, 1.4261, 3.971937], [4.262255, 1.420743, 11.96369], [4.232171, 1.427069, 19.88546], [1.386233, 4.276911, 4.015317], [1.420745, 4.262257, 11.963731], [1.407615, 4.28533, 20.007783], [4.235646, 4.261611, 3.971931], [4.262245, 4.262243, 11.96369], [4.199517, 4.296197, 19.914381], [5.659143, 5.683754, 5.983272], [5.682978, 5.682985, 13.957662], [2.829905, 2.842007, 5.993507], [2.841522, 2.841485, 13.957662], [2.923346, 2.795141, 21.875955], [-0.017287, 0.015073, -0.00617], [0.0, 0.0, 7.975807], [0.138416, 0.001223, 15.948413], [2.8415, 2.8415, 7.975807], [2.977103, 2.84408, 15.95252], [0.145216, 0.003101, 4.007064], [0.0, 0.0, 11.963711], [0.118129, 0.009452, 19.944198], [2.984381, 2.845009, 3.977975], [2.8415, 2.8415, 11.963711], [2.975713, 2.855117, 19.938089], [2.884853, 5.692211, 2.000743], [2.841485, 5.682999, 9.969759], [2.900396, 5.689897, 17.918482], [0.027746, 2.850749, 1.998863], [1.5e-05, 2.841499, 9.969759], [0.065222, 2.845302, 17.939452], [2.877328, -0.000238, 5.998841], [2.841515, 1e-06, 13.957662], [5.71521, 2.841436, 6.000144], [5.682985, 2.841501, 13.957662], [5.722849, 2.869576, 21.962881], [1.202104, 1.642649, 23.94242], [1.171986, 1.669732, 32.001111], [1.168427, 1.670859, 40.277618], [4.026474, 1.166908, 24.125135], [4.013486, 1.171768, 32.533773], [4.005954, 1.16369, 40.791181], [4.344513, 1.441095, -0.026765], [1.731027, 4.55369, 23.788825], [1.669514, 4.511232, 32.001111], [1.67152, 4.513317, 40.27502], [4.491887, 4.037426, 24.246202], [4.511014, 4.013268, 32.533773], [4.517472, 4.004987, 40.789141], [4.254741, 4.337385, -0.037648], [0.290628, 0.030248, 26.072405], [0.347432, 0.077389, 34.334236], [0.315406, 0.065054, 42.600589], [2.552, 2.927985, 26.073325], [2.494068, 2.918889, 34.334236], [2.522009, 2.913408, 42.594972], [1.170222, 1.673359, 28.376229], [1.171986, 1.669732, 36.667362], [1.115742, 1.714085, 44.864969], [4.004483, 1.157377, 27.874973], [4.013486, 1.171768, 36.1347], [3.982013, 1.133837, 44.463862], [1.681018, 4.516808, 28.389734], [1.669514, 4.511232, 36.667362], [1.715309, 4.553437, 44.87426], [4.537272, 3.988744, 27.914059], [4.511014, 4.013268, 36.1347], [4.536986, 3.97918, 44.4742], [5.507765, 5.681438, 21.870829], [5.34199, 5.612593, 30.204774], [5.335568, 5.605611, 38.467825], [5.460846, 5.660211, 46.746215], [3.183934, 2.757941, 30.205145], [3.188932, 2.764111, 38.467825], [3.069871, 2.793749, 46.719301], [0.038484, -0.023623, 24.019425], [0.0, 0.0, 32.267442], [-0.005108, -0.00051, 40.52913], [2.829504, 2.835047, 24.024215], [2.8415, 2.8415, 32.267442], [2.844809, 2.841401, 40.528325], [2.837888, 2.856248, -0.020958], [-0.003548, -0.00218, 28.141519], [0.0, 0.0, 36.401031], [0.013322, -0.01416, 44.662717], [2.85277, 2.846099, 28.142192], [2.8415, 2.8415, 36.401031], [2.822769, 2.825069, 44.659805], [2.862092, 5.563976, 26.028004], [2.86239, 5.533698, 34.334236], [2.854535, 5.536433, 42.603956], [5.678168, 2.707393, 26.06165], [5.66211, 2.692198, 34.334236], [5.665401, 2.696078, 42.606125], [2.914583, 0.061702, 21.958794], [2.821638, 0.148876, 30.198187], [2.82061, 0.149302, 38.467825], [2.858125, 0.047117, 46.763475], [0.023117, 2.98802, 30.196026], [0.02089, 2.990802, 38.467825], [-0.028242, 2.888656, 46.763419]]}}, "run_times": ["r²SCAN relaxation of a strained layer in the DFT code, 4 runs (20 atoms): 21 to 54 s each on 16 vCPUs (AMD EPYC, Intel Xeon).", "r²SCAN bands and permittivity of a strained layer in the DFT code, 2 runs (20 atoms): 70 to 143 s each on 16 vCPUs (AMD EPYC, Intel Xeon).", "r²SCAN, HSE06, dielectric-dependent hybrid and spin–orbit levels of a strained layer in the DFT code, 2 runs (20 atoms): 98 to 237 s each on 16 vCPUs (Intel Xeon).", "r²SCAN relaxation of the superlattice (120 atoms): 399 s on 16 vCPUs (Intel Xeon)."]}